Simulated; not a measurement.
{"formula": "SnW2O8", "space_group": "P2/c", "property": "Mössbauer parameters", "of": {"nucleus": "119Sn"}, "method": {"name": "r²SCAN", "program": "dft", "known_error": "In our tests its isomer shifts missed 27 measured ones by 0.12 mm/s on average, and its splittings were typically a quarter off, and too large for tin(II)."}, "notes": ["The parameters are for atoms at rest. Velocities are for the γ ray of 23.87 keV. The splitting has the sign of eQVzz, for the excited level's tabulated quadrupole moment Q of −132 mb (Stone, IAEA, INDC(NDS)-0833, 2021).", "The isomer shift is against CaSnO₃ or SnO₂, from the density at the nucleus by a straight line that is fitted to the measured shifts of 27 sites. How well it ranks similar crystals hasn't been tested.", "Spin–orbit coupling is left out, which can move the gradients at and beside Sn and W. In our tests it moved some heavy elements' by next to nothing, and Bi's in Bi₂Se₃ by over half.", "The remaining notes are on the crystal's structure and ground state.", "In a wide-gap oxide of Ti, V, Nb, Ta, Mo or W, the gap in r²SCAN is typically 0 to 15% below the measured edge of absorption, by our tests."], "structure": {"cell": {"a": 4.945, "b": 5.819, "c": 10.592, "beta": 117.32}, "sites": [["Sn", "2e", 0, 0.1704, 0.25], ["W", "4g", 0.2228, 0.3216, 0.9844], ["O", "4g", 0.1675, 0.3926, 0.6118], ["O", "4g", 0.2199, 0.157, 0.129], ["O", "4g", 0.2574, 0.0999, 0.8769], ["O", "4g", 0.3194, 0.3963, 0.3948]], "relaxed_in": "r²SCAN", "starting_structure": "a calculated one from the Alexandria database"}, "values": {"sites": {"Sn": {"isomer_shift_mm_per_s": -0.01, "quadrupole_splitting_mm_per_s": 0.58, "Vzz_1e21_V_per_m2": -6.96, "asymmetry": 0.25, "Vzz_axis": "at 18° to its shortest bond (to O)"}}}, "ground_state": {"method": "r²SCAN", "program": "dft", "energy_above_hull_meV_per_atom": 67, "magnetic_order": "none"}, "notes_on_the_results": {"notes": ["By Löwdin's projections, Sn's valence shell holds 0.80 s and 1.41 p electrons, of which the p orbital along the axis of Vzz holds 0.48 electrons, and the two across it 0.47 each on average. These counts move charge from anions to cations, so they compare only between sites with like neighbours, and to about 0.03 electron. In our tests an imbalance of under 0.2 electron followed the gradient poorly. In a few test crystals an s electron was worth about +3.6 mm/s of shift, and a p electron −0.4."]}, "run_times": {"this_property": ["r²SCAN single point with electric field gradients (22 atoms, 144 k-points): 8 s on 16 vCPUs (AMD EPYC).", "r²SCAN single point (22 atoms, 144 k-points): 10 s on 16 vCPUs (AMD EPYC).", "Together these used 4.8 vCPU-minutes."]}}